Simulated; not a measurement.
{"material": "amorphous Pb₄₈Te₅₂ oxide", "nominal_atomic_percent": {"O": 60.32, "Pb": 19.05, "Te": 20.63}, "how_its_cells_were_made": "The learned potential PET-MAD-S 1.6 cooled 6 melts of about 100 atoms (starting temperature 3400 to 3900 K) at 75 to 86 K/ps, with its pressure corrected to DFT's, to 45% of their starting temperature, and then to 300 K in a few ps. VASP, in r²SCAN+rVV10 without spin, then relaxed each glass's atoms and volume at 0 K. Springs kept the hot anions from pairing. So fast a quench leaves more disorder than a real glass has, and the composition may really crystallise or unmix.", "cell": "Number 4 of 6. One cell's values scatter about the glass's.", "atoms_in_the_cell": {"O": 59, "Pb": 19, "Te": 20}, "structure": {"method": "A learned potential's quench, last relaxed in r²SCAN+rVV10 by our DFT code.", "cubic_cell_side_angstrom": 12.26, "positions_angstrom": {"O": [[4.85, 10.2, 0.5], [2.52, 2.13, 5.86], [4.63, 5.62, 5.58], [8.87, 11.18, 10.98], [6.79, 7.38, 5.0], [0.37, 1.99, 8.47], [1.1, 4.61, 7.19], [3.84, 11.63, 5.33], [8.53, 9.44, 3.31], [2.42, 11.85, 0.49], [1.47, 4.71, 11.91], [2.89, 9.89, 2.19], [9.83, 1.27, 12.02], [2.74, 8.09, 11.97], [3.82, 3.57, 3.74], [6.13, 2.89, 2.16], [9.14, 4.1, 0.24], [6.3, 11.37, 10.38], [12.05, 2.9, 1.14], [0.82, 6.41, 9.17], [1.3, 9.6, 10.13], [0.64, 7.29, 4.93], [4.3, 0.06, 7.95], [7.07, 1.96, 7.43], [7.83, 9.5, 8.45], [3.44, 7.76, 9.26], [4.96, 0.6, 0.21], [10.62, 5.97, 11.09], [8.47, 2.83, 9.88], [12.06, 5.54, 2.01], [2.45, 6.25, 1.82], [11.7, 11.55, 1.89], [2.96, 9.85, 7.39], [8.96, 11.76, 4.82], [11.25, 1.6, 3.46], [3.99, 7.92, 4.11], [6.25, 8.45, 10.63], [0.4, 1.28, 11.38], [8.82, 5.83, 3.58], [6.49, 11.45, 3.62], [11.03, 12.18, 9.74], [3.21, 4.79, 8.99], [10.88, 9.12, 9.83], [2.62, 1.99, 10.14], [0.99, 11.95, 4.18], [6.23, 7.15, 8.24], [10.26, 10.53, 7.48], [9.96, 7.13, 5.87], [12.22, 8.5, 7.59], [6.19, 4.24, 8.74], [11.07, 9.54, 4.9], [5.21, 1.8, 5.13], [5.51, 1.78, 10.09], [0.76, 3.63, 3.72], [6.24, 4.49, 12.11], [8.87, 6.99, 0.8], [10.63, 4.44, 5.25], [0.48, 8.76, 2.74], [5.54, 5.53, 2.5]], "Pb": [[8.82, 9.15, 5.96], [2.06, 2.47, 0.23], [8.48, 11.72, 8.79], [5.09, 5.93, 9.96], [2.13, 9.58, 4.3], [2.28, 5.49, 4.13], [7.44, 7.33, 2.62], [4.43, 2.67, 8.18], [0.84, 9.93, 0.76], [6.13, 12.16, 5.88], [6.05, 4.06, 4.38], [10.81, 7.0, 8.92], [4.16, 7.94, 1.6], [10.93, 3.16, 11.26], [7.44, 2.34, 11.96], [7.09, 9.97, 12.05], [0.22, 2.85, 6.1], [1.95, 7.49, 7.35], [11.13, 11.76, 5.53]], "Te": [[5.04, 7.44, 5.65], [3.5, 1.78, 4.32], [7.82, 3.45, 8.24], [11.84, 10.08, 8.56], [5.08, 4.15, 1.29], [0.96, 6.21, 0.64], [3.97, 11.52, 1.51], [8.27, 11.27, 3.13], [11.41, 3.72, 2.73], [0.43, 0.65, 2.66], [3.07, 9.16, 10.45], [6.07, 8.93, 8.8], [1.35, 4.59, 9.07], [8.83, 5.79, 11.67], [10.53, 11.87, 11.54], [1.15, 0.84, 9.69], [2.86, 11.65, 6.96], [4.74, 0.17, 10.59], [9.12, 5.51, 5.4], [11.48, 7.95, 3.92]]}}, "density": {"method": "The volume that VASP's r²SCAN+rVV10 gave after the learned potential's quench.", "known_error": "It was 4% from the measured density (root mean square) in 45 oxide glasses and dense films.", "g_per_cm3": 6.7}, "thermal_conductivity": {"method": "Calculated by the harmonic theory of Allen and Feldman, in r²SCAN+rVV10 without spin, by our plane-wave PAW DFT code. That relaxed the cell's atoms again at its volume, to 0.003 eV/Å, and found its force constants by perturbation theory, at 500 eV and Γ. They were interpolated to 4×4×4 wavevectors, with the long-ranged forces of the Born charges. A mode's diffusivity sums its couplings to the others by the heat flux, and we gave that sum's delta function a Gaussian's standard deviation of 0.64 meV, which is four spacings of the lower half of the modes. The modes have Bose–Einstein statistics, and the structure is frozen at every temperature. Anharmonicity, the long free paths of sound waves, any electrons' heat and a film's interfaces are left out.", "known_error": "It usually reads low, and it failed its check on films. For about 55 bulk oxide glasses at room temperature, it gave a median 0.8 of the measured value, and 0.65 to 1.1 for eight in ten. About a quarter of those were measured as diffusivities, which we multiplied by our own heat capacities. For 19 oxide and nitride films the median was 0.8 too, but that range was 0.5 to 1.6, and it predicted the changes between one laboratory's films no better than assuming none. In–Zn and In–Ga–Zn oxides read 0.45 to 0.75, and no oxide of Hf or Zr could be checked. Other temperatures are nearly unchecked, and the cold values can be much lower still, as Si₃N₄'s was at 100 K.", "at_300_k_w_per_m_k": 0.34, "along_x_y_and_z_at_300_k_w_per_m_k": [0.327, 0.361, 0.333], "by_temperature_w_per_m_k": {"100 K": 0.228, "150 K": 0.273, "200 K": 0.303, "250 K": 0.325, "300 K": 0.34, "400 K": 0.36, "500 K": 0.372, "600 K": 0.378}}, "dielectric_response": {"method": "Perturbation theory in r²SCAN+rVV10 by our DFT code, on a shifted 2×2×2 mesh, with the ions' part from the harmonic modes at Γ. One soft mode can dominate that part in a cell.", "known_error": "These weren't themselves checked against measurements. In 356 oxide cells both constants were a median 2% above those of a method in VASP, whose static constant erred by about 25% against measured oxides. That one was 1.6 to 1.8 times too high for five of nine films with much La or Zr, and only 0.4 to 0.6 of the four highest measured constants, those of Nb₂O₅, SrTa₂O₆, LaLuO₃ and a bismuth borate.", "electronic_dielectric_constant": 4.45, "static_dielectric_constant": 20.8, "mean_born_charges_e": {"O": -2.17, "Pb": 3.19, "Te": 3.37}}, "run_times": ["r²SCAN+rVV10 relaxation, perturbation theory with a field and Allen–Feldman sums in our DFT code (98 atoms): 927 s on 16 vCPUs (AMD EPYC)."]}